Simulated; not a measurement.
{"formula": "BaCaMnF7", "space_group": "P2_1/c", "property": "relaxed structure and formation energy", "method": {"name": "r²SCAN+U (U = 1.7 eV on Mn)", "program": "dft", "known_error": "On oxides and halides with a U in our tests, it missed measured formation enthalpies by 0.03 eV per atom and volumes by 1% on average. Its competing phases and elements may have used any of our builds. Put on one zero, their energies agreed within 0.13 meV per atom in nine of ten, but about one magnetic run in fifty ended in another state."}, "notes": ["The hull is built from a list of measured and predicted phases of these elements, in the same method. Most of those were relaxed by a learned potential and then loosely by DFT, which in a few left the potential's cell as it was.", "The energies of the metals with a U, and of O₂, F₂ and Cl₂, each have a shift that is fitted to measured formation enthalpies.", "In our tests on fluorides of Cr and Co, the method favoured the metal's higher valence by about 0.2 eV per metal atom, which bears on the energy above the hull.", "A label such as F1 counts that element's sites, in the structure's order.", "The formation energy is relative to bcc Ba, fcc Ca, Mn's fitted energy and F₂'s fitted energy.", "In our tests on five chlorides and bromides, the gap in r²SCAN with a U was up to 1.5 eV too narrow. We have tested no fluoride, whose gap may be several eV too narrow.", "r²SCAN+U can choose the wrong magnetic order, or give one to a crystal that really has none."], "caution": "Some of these results are doubtful; see the notes after them.", "structure": {"cell": {"a": 5.66, "b": 10.849, "c": 9.324, "beta": 94.13}, "sites": [["Ba", "4e", 0.2207, 0.1582, 0.4744], ["Ca", "4e", 0.226, 0.5726, 0.3685], ["Mn", "4e", 0.2997, 0.654, 0.7082], ["F", "4e", 0.0106, 0.7505, 0.7831], ["F", "4e", 0.1154, 0.5173, 0.1465], ["F", "4e", 0.1419, -0.0198, 0.1149], ["F", "4e", 0.2215, 0.7395, 0.54], ["F", "4e", 0.4106, 0.1066, 0.9129], ["F", "4e", 0.3936, 0.5586, 0.8633], ["F", "4e", 0.4906, 0.713, 0.283]], "relaxed_in": "r²SCAN+U (U = 1.7 eV on Mn)", "before_relaxation": {"source": "a calculated one from the Materials Project", "space_group": "P2_1/c", "cell": {"a": 5.89, "b": 10.538, "c": 9.898, "beta": 92.78}, "sites": [["Ba", "4e", 0.2206, 0.1734, 0.4931], ["Ca", "4e", 0.2058, 0.5864, 0.3239], ["Mn", "4e", 0.3088, 0.6212, 0.6964], ["F", "4e", 0.0191, 0.7191, 0.7714], ["F", "4e", 0.1128, 0.5392, 0.1156], ["F", "4e", 0.1601, 0.0301, 0.1366], ["F", "4e", 0.2131, 0.6977, 0.5282], ["F", "4e", 0.382, 0.0883, 0.8971], ["F", "4e", 0.4113, 0.5383, 0.8556], ["F", "4e", 0.4751, 0.7291, 0.2599]]}}, "values": {"formation_energy_eV_per_atom": -3.66, "energy_above_hull_meV_per_atom": 35, "band_gap_eV": 2.09, "gap_is_direct": true, "least_direct_gap_eV": 2.09, "density_g_per_cm3": 4.25, "volume_Å3_per_atom": 14.28, "magnetic_order": "antiferromagnetic", "kind_of_order_is_decided_in_this_method": false, "net_moment_μB_per_formula_unit": 0.0, "dimensions_of_bonding": 3, "is_polar": false, "nearest_neighbours_Å": {"Mn–F": 1.83, "Ca–F": 2.2, "Ba–F": 2.59}, "neighbours": {"Ba": "10 F at 2.59 to 3.06 Å [1 more F at 3.36 Å]", "Ca": "8 F (7 at 2.20 to 2.45 and 1 at 2.81 Å)", "Mn": "6 F at 1.83 to 2.12 Å [MnF₆ octahedron, uneven bonds, angles 79 to 102°]", "F1 and F7": "1 Mn at 1.90 to 2.10 Å, 1 Ca at 2.32 to 2.38 Å and 2 Ba at 2.83 to 3.06 Å", "F2": "1 Ca at 2.20 Å and 2 Ba at 2.59 and 2.63 Å", "F3": "1 Mn at 1.89 Å and 2 Ca at 2.33 and 2.45 Å", "F4": "1 Mn at 1.85 Å, 1 Ca at 2.42 Å and 1 Ba at 2.73 Å", "F5": "1 Mn at 2.12 Å, 2 Ca at 2.23 and 2.81 Å and 1 Ba at 2.84 Å", "F6": "1 Mn at 1.83 Å and 2 Ba at 2.78 Å"}, "shortest_distances_of_other_pairs_Å": {"Ca–Mn": 3.29, "Ba–Mn": 3.87, "Ca–Ca": 3.99}, "lowest_mixture_of_other_formulas": [{"formula": "BaMnF5", "space_group": "P2_12_12_1", "share_of_atoms": 0.7, "formation_energy_eV_per_atom": -3.454, "structure_is_from": "the Materials Project"}, {"formula": "CaF2", "space_group": "Fm-3m", "share_of_atoms": 0.3, "formation_energy_eV_per_atom": -4.259, "structure_is_from": "the Materials Project"}], "energy_above_that_mixture_meV_per_atom": 35}, "notes_on_the_results": {"notes": ["DFT reaches this structure both by itself and after a learned potential has taken the relaxation's first steps. No distortion of lower symmetry was looked for, except any that an order of spins or orbitals brings, so the crystal may be unstable against one.", "The lowest orders that were compared lie within 1 meV per magnetic atom of each other, so in this method the crystal would order only below about 10 K, if at all, unless other pairs of spins couple more strongly.", "The crystal's relaxation moved far from the starting structure.", "Through its 10 F, Ba shares edges with 4 Ba, 3 Ca and 3 Mn, and corners with 3 Ca and 2 Mn. Through its 8 F, Ca shares a face with 1 Mn, edges with 3 Ba, 2 Ca and 1 Mn, and corners with 3 Ba and 2 Mn. Through its 6 F, Mn shares a face with 1 Ca, edges with 3 Ba and 1 Ca, and corners with 2 Ba and 2 Ca.", "No other structure of this formula was found to lie lower.", "The magnetic order is undecided, since the lowest states are too close to rank with confidence.", "The gap depends on the order: in r²SCAN+U and on the same k-points, another state, with a net moment of 2.0 μB per formula unit, has a gap that is 0.07 eV narrower.", "Occupations of the d shells' natural orbitals, out of 1 for each spin, with U = 1.7 eV on Mn: Mn, majority 1.00 × 2, 0.99 × 2, 0.35 and minority 0.21, 0.13, 0.08, 0.07, 0.06.", "The electrons with a U may settle in several states, and this is the lowest that a search found in this cell.", "The band gap is direct, at the zone-boundary point k = (0, 0, 0.5). The valence bands are as high at Γ, to within 0.01 eV. Here k is in the reciprocal axes of the conventional cell."]}, "run_times": {"relaxation_and_ground_state": ["The learned potential PET-OMat, first guess at the structure, which DFT may not use (40 atoms): 13 s on 4 vCPUs (AMD EPYC).", "r²SCAN+U single point, 25 runs (spin-polarised): from 12 s (40 atoms, 12 k-points, light settings) to 1.9 min (40 atoms, 72 k-points) on 16 vCPUs (AMD EPYC), summing to 12 min.", "r²SCAN+U search for the lowest filling of the orbitals, 3 runs (40 atoms, 4 k-points, spin-polarised, light settings): 41 to 74 s each on 4 vCPUs (AMD EPYC), summing to 2.6 min.", "r²SCAN+U relaxation, 3 runs (40 atoms, spin-polarised): from 19 s (12 k-points, 2 steps) to 42 s (20 k-points, 7 steps) on 16 vCPUs (AMD EPYC), summing to 99 s.", "r²SCAN+U single point with band energies, 2 runs (40 atoms, 72 k-points, spin-polarised): 95 s (bands at 21 k-points) and 2.6 min (bands at 74 k-points) on 16 vCPUs (AMD EPYC).", "Together these used 4.9 vCPU-hours."]}}